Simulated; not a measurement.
{"material": "amorphous Si₀.₇Nb₀.₃O₁.₈₄N₀.₂ on 4H-SiC", "family": "amorphous insulators on GaN and silicon carbide", "design": {"channel": "4H-SiC", "host": "Si", "guest": "Nb", "share": 0.3, "nitrogen": 0.1}, "what": "one periodic stack of amorphous Si₀.₇Nb₀.₃O₁.₈₄N₀.₂ and 4H-SiC(0001), with two interfaces", "formula": "Nb10C120H24N8O73Si144", "method": "Quenched from the melt with the learned potential PET-MAD, and partly relaxed in r²SCAN with the channel's inner planes held. The barriers use this stack's line-up, HSE06 edges for the channel, and dielectric-dependent PBE0 edges for the vibrating glass. The channel is two mirrored halves, whose backs are capped with hydrogen and face each other across a gap.", "check_against_measurements": {"summary": "Barriers for holes were compared with 18 photoemission values from three groups, mostly of simple oxides on GaN. A change of insulator within one group's values was 0.63 eV off, against 1.03 eV for predicting no change, but among the metal oxides alone it was hardly better than predicting no change. Barriers for electrons failed the same check (1.6 eV off, no better than no change), and oxynitrides, the interface's own dipole and the other properties are unchecked.", "properties": {"barrier for holes": {"bar": "missed, with an error in a change of 0.63 eV, where 0.5 was allowed and predicting no change gives 1.03", "least_change_taken_as_resolved": "0.65 eV"}}, "failed": {"barrier for electrons": "an error in a change of 1.63 eV, against a bar of 0.50 and 1.60 for predicting no change"}}, "known_limit": "Against 12 measured cases on GaN and SiC, ten of this method's conduction edges were within about 0.8 eV, as often high as low. MgO's was about 3 eV too low, and that of an oxide of Al and Ti 1.5 eV too high. So a change in the barrier for electrons between insulators was no better than predicting none.", "caveats": ["By our own rule, a cell is partly crystallised if its cations' strongest Bragg peak is over half a perfect crystal's. Glassy ones have 0.15 to 0.4 of it, and some lie between.", "The hybrid's gaps of these glasses can miss those of real films by about 2 eV either way. Silica's is 9.9 eV against a measured 8.9 (Afanas'ev and Stesmans, 2000), and MgO's barriers on GaN are 2.3 eV for holes and 0.1 for electrons, against a measured 1.2 and 2.8 (Supardan and colleagues, 2019)."], "against_photoemission": "This very pair wasn't compared. In the check's SiO₂ on 4H-SiC, the insulator's conduction edge over the channel's valence edge is 0.13 eV above one group's measured value, and the barrier for holes is 0.88 eV above one group's measured value. Nitrogen moves the valence edge, and this design may miss by another amount.", "quench_ps": 13.8, "partly_crystallised": false, "strongest_bragg_peak_of_the_cations": 0.22, "barriers_ev": {"electrons": 0.195, "holes": 2.578}, "r2scan_gap_at_one_k_point_ev": 1.026, "largest_force_left_ev_angstrom": 0.097, "structure_from_learned_potential": {"lattice_angstrom": [[9.228, 5.328, 0.0], [-9.228, 5.328, 0.0], [0.0, 0.0, 45.689]], "sites_fractional": [["Si", 0.0052, 0.5162, 0.603], ["Si", 0.1737, 0.8381, 0.5968], ["Si", 0.9931, 0.997, 0.6012], ["Si", 0.1623, 0.3332, 0.5991], ["Si", 0.332, 0.666, 0.5967], ["Si", 0.3328, 0.1686, 0.5985], ["Si", 0.4894, 0.4954, 0.6006], ["Si", 0.6567, 0.8326, 0.6014], ["Si", 0.4971, 0.0062, 0.6], ["Si", 0.6645, 0.3423, 0.6013], ["Si", 0.8302, 0.6718, 0.6015], ["Si", 0.8301, 0.1675, 0.6019], ["C", 0.1661, 0.6679, 0.5843], ["C", 0.3351, 0.0058, 0.5842], ["C", 0.1606, 0.1641, 0.5863], ["C", 0.3284, 0.4973, 0.5844], ["C", 0.4976, 0.8386, 0.5856], ["C", 0.4991, 0.3359, 0.5854], ["C", 0.6608, 0.6666, 0.5878], ["C", 0.8283, 0.9994, 0.5872], ["C", 0.6665, 0.1731, 0.5877], ["C", 0.8343, 0.5064, 0.5881], ["C", 0.9994, 0.8347, 0.5868], ["C", 0.9962, 0.3395, 0.5887], ["Si", 0.1658, 0.6658, 0.544], ["Si", 0.3342, 0.0012, 0.5439], ["Si", 0.1651, 0.1656, 0.5449], ["Si", 0.3326, 0.4989, 0.5441], ["Si", 0.5002, 0.8348, 0.5446], ["Si", 0.5003, 0.334, 0.5447], ["Si", 0.6655, 0.6665, 0.5456], ["Si", 0.8324, 0.9998, 0.5454], ["Si", 0.6668, 0.1681, 0.5455], ["Si", 0.8338, 0.5013, 0.5457], ["Si", 0.9994, 0.8337, 0.545], ["Si", 0.999, 0.3351, 0.5459], ["C", 0.1667, 0.5, 0.531], ["C", 0.3333, 0.8333, 0.531], ["C", 0.1667, 1.0, 0.531], ["C", 0.3333, 0.3333, 0.531], ["C", 0.5, 0.6667, 0.531], ["C", 0.5, 0.1667, 0.531], ["C", 0.6667, 0.5, 0.531], ["C", 0.8333, 0.8333, 0.531], ["C", 0.6667, 1.0, 0.531], ["C", 0.8333, 0.3333, 0.531], ["C", 0.0, 0.6667, 0.531], ["C", 0.0, 0.1667, 0.531], ["Si", 0.1667, 0.5, 0.4896], ["Si", 0.3333, 0.8333, 0.4896], ["Si", 0.1667, 1.0, 0.4896], ["Si", 0.3333, 0.3333, 0.4896], ["Si", 0.5, 0.6667, 0.4896], ["Si", 0.5, 0.1667, 0.4896], ["Si", 0.6667, 0.5, 0.4896], ["Si", 0.8333, 0.8333, 0.4896], ["Si", 0.6667, 1.0, 0.4896], ["Si", 0.8333, 0.3333, 0.4896], ["Si", 0.0, 0.6667, 0.4896], ["Si", 0.0, 0.1667, 0.4896], ["C", 0.1667, 0.6667, 0.4758], ["C", 0.3333, 0.0, 0.4758], ["C", 0.1667, 0.1667, 0.4758], ["C", 0.3333, 0.5, 0.4758], ["C", 0.5, 0.8333, 0.4758], ["C", 0.5, 0.3333, 0.4758], ["C", 0.6667, 0.6667, 0.4758], ["C", 0.8333, 0.0, 0.4758], ["C", 0.6667, 0.1667, 0.4758], ["C", 0.8333, 0.5, 0.4758], ["C", 0.0, 0.8333, 0.4758], ["C", 0.0, 0.3333, 0.4758], ["Si", 0.1667, 0.6667, 0.4345], ["Si", 0.3333, 0.0, 0.4345], ["Si", 0.1667, 0.1667, 0.4345], ["Si", 0.3333, 0.5, 0.4345], ["Si", 0.5, 0.8333, 0.4345], ["Si", 0.5, 0.3333, 0.4345], ["Si", 0.6667, 0.6667, 0.4345], ["Si", 0.8333, 0.0, 0.4345], ["Si", 0.6667, 0.1667, 0.4345], ["Si", 0.8333, 0.5, 0.4345], ["Si", 0.0, 0.8333, 0.4345], ["Si", 0.0, 0.3333, 0.4345], ["C", 1.0, 0.5, 0.4208], ["C", 0.1667, 0.8333, 0.4208], ["C", 0.0, 0.0, 0.4208], ["C", 0.1667, 0.3333, 0.4208], ["C", 0.3333, 0.6667, 0.4208], ["C", 0.3333, 0.1667, 0.4208], ["C", 0.5, 0.5, 0.4208], ["C", 0.6667, 0.8333, 0.4208], ["C", 0.5, 1.0, 0.4208], ["C", 0.6667, 0.3333, 0.4208], ["C", 0.8333, 0.6667, 0.4208], ["C", 0.8333, 0.1667, 0.4208], ["Si", 1.0, 0.5, 0.3794], ["Si", 0.1667, 0.8333, 0.3794], ["Si", 0.0, 0.0, 0.3794], ["Si", 0.1667, 0.3333, 0.3794], ["Si", 0.3333, 0.6667, 0.3794], ["Si", 0.3333, 0.1667, 0.3794], ["Si", 0.5, 0.5, 0.3794], ["Si", 0.6667, 0.8333, 0.3794], ["Si", 0.5, 1.0, 0.3794], ["Si", 0.6667, 0.3333, 0.3794], ["Si", 0.8333, 0.6667, 0.3794], ["Si", 0.8333, 0.1667, 0.3794], ["C", 0.1667, 0.6667, 0.3656], ["C", 0.3333, 0.0, 0.3656], ["C", 0.1667, 0.1667, 0.3656], ["C", 0.3333, 0.5, 0.3656], ["C", 0.5, 0.8333, 0.3656], ["C", 0.5, 0.3333, 0.3656], ["C", 0.6667, 0.6667, 0.3656], ["C", 0.8333, 0.0, 0.3656], ["C", 0.6667, 0.1667, 0.3656], ["C", 0.8333, 0.5, 0.3656], ["C", 0.0, 0.8333, 0.3656], ["C", 0.0, 0.3333, 0.3656], ["H", 0.1667, 0.6667, 0.3421], ["H", 0.3333, 0.0, 0.3421], ["H", 0.1667, 0.1667, 0.3421], ["H", 0.3333, 0.5, 0.3421], ["H", 0.5, 0.8333, 0.3421], ["H", 0.5, 0.3333, 0.3421], ["H", 0.6667, 0.6667, 0.3421], ["H", 0.8333, 0.0, 0.3421], ["H", 0.6667, 0.1667, 0.3421], ["H", 0.8333, 0.5, 0.3421], ["H", 0.0, 0.8333, 0.3421], ["H", 0.0, 0.3333, 0.3421], ["Si", 0.0055, 0.506, 0.0009], ["Si", 0.1725, 0.8368, 0.0033], ["Si", 0.0013, 0.0054, 0.0016], ["Si", 0.1709, 0.3382, 0.0003], ["Si", 0.3349, 0.6723, 0.0017], ["Si", 0.3337, 0.1648, 0.001], ["Si", 0.4983, 0.4985, 0.999], ["Si", 0.6625, 0.8318, 0.9981], ["Si", 0.5077, 0.009, 0.0004], ["Si", 0.6702, 0.3376, 0.0007], ["Si", 0.846, 0.6831, 0.9971], ["Si", 0.8341, 0.1702, 0.0009], ["C", 0.1691, 0.6686, 0.0162], ["C", 0.3391, 0.0032, 0.0147], ["C", 0.1694, 0.1713, 0.0142], ["C", 0.3367, 0.505, 0.0139], ["C", 0.5023, 0.8383, 0.0134], ["C", 0.5011, 0.3349, 0.0133], ["C", 0.6696, 0.6677, 0.0112], ["C", 0.83, 0.9999, 0.0132], ["C", 0.6706, 0.1726, 0.0155], ["C", 0.8376, 0.5089, 0.0119], ["C", 0.0057, 0.8403, 0.0147], ["C", 0.0028, 0.3363, 0.0133], ["Si", 0.167, 0.6666, 0.0563], ["Si", 0.3347, 0.0007, 0.0557], ["Si", 0.1672, 0.1675, 0.0554], ["Si", 0.334, 0.5008, 0.0552], ["Si", 0.5008, 0.8345, 0.0551], ["Si", 0.5002, 0.3337, 0.055], ["Si", 0.6675, 0.6668, 0.054], ["Si", 0.8318, 0.9994, 0.0549], ["Si", 0.6671, 0.1674, 0.0558], ["Si", 0.8341, 0.5023, 0.0544], ["Si", 0.0003, 0.8339, 0.0555], ["Si", 0.0005, 0.3338, 0.0551], ["C", 0.1667, 0.5, 0.0688], ["C", 0.3333, 0.8333, 0.0688], ["C", 0.1667, 1.0, 0.0688], ["C", 0.3333, 0.3333, 0.0688], ["C", 0.5, 0.6667, 0.0688], ["C", 0.5, 0.1667, 0.0688], ["C", 0.6667, 0.5, 0.0688], ["C", 0.8333, 0.8333, 0.0688], ["C", 0.6667, 1.0, 0.0688], ["C", 0.8333, 0.3333, 0.0688], ["C", 0.0, 0.6667, 0.0688], ["C", 0.0, 0.1667, 0.0688], ["Si", 0.1667, 0.5, 0.1102], ["Si", 0.3333, 0.8333, 0.1102], ["Si", 0.1667, 1.0, 0.1102], ["Si", 0.3333, 0.3333, 0.1102], ["Si", 0.5, 0.6667, 0.1102], ["Si", 0.5, 0.1667, 0.1102], ["Si", 0.6667, 0.5, 0.1102], ["Si", 0.8333, 0.8333, 0.1102], ["Si", 0.6667, 1.0, 0.1102], ["Si", 0.8333, 0.3333, 0.1102], ["Si", 0.0, 0.6667, 0.1102], ["Si", 0.0, 0.1667, 0.1102], ["C", 0.1667, 0.6667, 0.124], ["C", 0.3333, 0.0, 0.124], ["C", 0.1667, 0.1667, 0.124], ["C", 0.3333, 0.5, 0.124], ["C", 0.5, 0.8333, 0.124], ["C", 0.5, 0.3333, 0.124], ["C", 0.6667, 0.6667, 0.124], ["C", 0.8333, 0.0, 0.124], ["C", 0.6667, 0.1667, 0.124], ["C", 0.8333, 0.5, 0.124], ["C", 0.0, 0.8333, 0.124], ["C", 0.0, 0.3333, 0.124], ["Si", 0.1667, 0.6667, 0.1653], ["Si", 0.3333, 0.0, 0.1653], ["Si", 0.1667, 0.1667, 0.1653], ["Si", 0.3333, 0.5, 0.1653], ["Si", 0.5, 0.8333, 0.1653], ["Si", 0.5, 0.3333, 0.1653], ["Si", 0.6667, 0.6667, 0.1653], ["Si", 0.8333, 0.0, 0.1653], ["Si", 0.6667, 0.1667, 0.1653], ["Si", 0.8333, 0.5, 0.1653], ["Si", 0.0, 0.8333, 0.1653], ["Si", 0.0, 0.3333, 0.1653], ["C", 1.0, 0.5, 0.179], ["C", 0.1667, 0.8333, 0.179], ["C", 0.0, 0.0, 0.179], ["C", 0.1667, 0.3333, 0.179], ["C", 0.3333, 0.6667, 0.179], ["C", 0.3333, 0.1667, 0.179], ["C", 0.5, 0.5, 0.179], ["C", 0.6667, 0.8333, 0.179], ["C", 0.5, 1.0, 0.179], ["C", 0.6667, 0.3333, 0.179], ["C", 0.8333, 0.6667, 0.179], ["C", 0.8333, 0.1667, 0.179], ["Si", 1.0, 0.5, 0.2204], ["Si", 0.1667, 0.8333, 0.2204], ["Si", 0.0, 0.0, 0.2204], ["Si", 0.1667, 0.3333, 0.2204], ["Si", 0.3333, 0.6667, 0.2204], ["Si", 0.3333, 0.1667, 0.2204], ["Si", 0.5, 0.5, 0.2204], ["Si", 0.6667, 0.8333, 0.2204], ["Si", 0.5, 1.0, 0.2204], ["Si", 0.6667, 0.3333, 0.2204], ["Si", 0.8333, 0.6667, 0.2204], ["Si", 0.8333, 0.1667, 0.2204], ["C", 0.1667, 0.6667, 0.2342], ["C", 0.3333, 0.0, 0.2342], ["C", 0.1667, 0.1667, 0.2342], ["C", 0.3333, 0.5, 0.2342], ["C", 0.5, 0.8333, 0.2342], ["C", 0.5, 0.3333, 0.2342], ["C", 0.6667, 0.6667, 0.2342], ["C", 0.8333, 0.0, 0.2342], ["C", 0.6667, 0.1667, 0.2342], ["C", 0.8333, 0.5, 0.2342], ["C", 0.0, 0.8333, 0.2342], ["C", 0.0, 0.3333, 0.2342], ["H", 0.1667, 0.6667, 0.2577], ["H", 0.3333, 0.0, 0.2577], ["H", 0.1667, 0.1667, 0.2577], ["H", 0.3333, 0.5, 0.2577], ["H", 0.5, 0.8333, 0.2577], ["H", 0.5, 0.3333, 0.2577], ["H", 0.6667, 0.6667, 0.2577], ["H", 0.8333, 0.0, 0.2577], ["H", 0.6667, 0.1667, 0.2577], ["H", 0.8333, 0.5, 0.2577], ["H", 0.0, 0.8333, 0.2577], ["H", 0.0, 0.3333, 0.2577], ["O", 0.4635, 0.6905, 0.7959], ["Si", 0.1925, 0.3773, 0.822], ["Si", 0.6341, 0.3615, 0.6715], ["O", 0.1815, 0.8225, 0.9678], ["Si", 0.7707, 0.5452, 0.7227], ["O", 0.3479, 0.2035, 0.8406], ["O", 0.6722, 0.3207, 0.965], ["O", 0.8971, 0.7115, 0.7273], ["O", 0.9331, 0.932, 0.7547], ["O", 0.8242, 0.1265, 0.8294], ["O", 0.7006, 0.2021, 0.9165], ["O", 0.3702, 0.5607, 0.7455], ["O", 0.1111, 0.6464, 0.8649], ["O", 0.9107, 0.9758, 0.8619], ["O", 0.3378, 0.1731, 0.6338], ["Si", 0.4889, 0.6649, 0.8293], ["O", 0.8341, 0.6898, 0.6376], ["N", 0.2133, 0.0744, 0.7841], ["Si", 0.9649, 0.8843, 0.9415], ["O", 0.3228, 0.2913, 0.7407], ["O", 0.6088, 0.8179, 0.7474], ["N", 0.4999, 0.0913, 0.811], ["O", 0.592, 0.0574, 0.8636], ["Si", 0.6795, 0.1822, 0.9514], ["Si", 0.8549, 0.4914, 0.7799], ["O", 0.6178, 0.2088, 0.6808], ["N", 0.573, 0.9428, 0.6828], ["O", 0.8682, 0.1375, 0.6999], ["Si", 0.9187, 0.8277, 0.66], ["Nb", 0.2958, 0.3001, 0.6587], ["O", 0.2209, 0.7724, 0.8126], ["O", 0.9312, 0.4583, 0.9042], ["Nb", 0.425, 0.4666, 0.7172], ["O", 0.4934, 0.6495, 0.6914], ["O", 0.0342, 0.533, 0.9654], ["Si", 0.3209, 0.3989, 0.942], ["O", 0.9942, 0.0068, 0.9664], ["Si", 0.1671, 0.7177, 0.7776], ["O", 0.6294, 0.6833, 0.8978], ["Si", 0.2894, 0.2532, 0.7745], ["O", 0.3211, 0.6803, 0.9652], ["Nb", 0.6967, 0.2, 0.8284], ["O", 0.2567, 0.7185, 0.6775], ["O", 0.8191, 0.1779, 0.9652], ["O", 0.1291, 0.9644, 0.9271], ["Si", 0.0268, 0.6291, 0.8955], ["O", 0.2702, 0.4023, 0.6899], ["Si", 0.5027, 0.0468, 0.6709], ["O", 0.7893, 0.3455, 0.8002], ["Si", 0.1902, 0.9808, 0.6913], ["O", 0.3471, 0.532, 0.9211], ["O", 0.4898, 0.3637, 0.6841], ["Si", 0.2197, 0.6656, 0.8391], ["O", 0.1599, 0.3166, 0.6347], ["O", 0.4475, 0.347, 0.7912], ["O", 0.4703, 0.478, 0.963], ["O", 0.6336, 0.8272, 0.6372], ["Nb", 0.5208, 0.7187, 0.9265], ["O", 0.2938, 0.2635, 0.9217], ["O", 0.375, 0.4651, 0.8334], ["O", 0.3499, 0.0053, 0.6854], ["Si", 0.738, 0.6112, 0.8273], ["Si", 0.8256, 0.2974, 0.8921], ["O", 0.8607, 0.8889, 0.9167], ["Nb", 0.449, 0.7478, 0.6658], ["O", 0.8033, 0.5964, 0.7961], ["O", 0.6644, 0.3705, 0.6366], ["O", 0.2949, 0.9318, 0.8581], ["O", 0.4924, 0.016, 0.6355], ["Si", 0.4528, 0.3594, 0.8261], ["O", 0.7692, 0.4836, 0.6904], ["Si", 0.0962, 0.9523, 0.7576], ["O", 0.3383, 0.6543, 0.6315], ["Si", 0.1326, 0.7216, 0.6568], ["O", 0.9389, 0.7146, 0.9011], ["N", 0.6327, 0.5786, 0.7296], ["O", 0.7615, 0.3236, 0.8617], ["O", 0.1639, 0.6956, 0.9185], ["O", 0.6325, 0.808, 0.9625], ["Nb", 0.438, 0.9736, 0.8875], ["O", 0.5354, 0.0364, 0.9646], ["O", 0.9067, 0.2066, 0.8844], ["O", 0.0283, 0.5666, 0.6387], ["Nb", 0.8164, 0.7848, 0.8792], ["O", 0.3878, 0.7122, 0.8488], ["Nb", 0.7729, 0.8009, 0.7283], ["O", 0.8814, 0.7301, 0.9618], ["O", 0.1811, 0.1197, 0.6798], ["O", 0.3288, 0.1465, 0.9659], ["O", 0.7867, 0.4456, 0.7478], ["O", 0.3171, 0.7592, 0.7611], ["Si", 0.4481, 0.7169, 0.761], ["O", 0.1931, 0.3203, 0.7897], ["O", 0.4553, 0.4673, 0.6353], ["O", 0.1736, 0.9833, 0.7264], ["Si", 0.1736, 0.68, 0.9529], ["O", 0.0302, 0.5542, 0.7787], ["N", 0.4762, 0.8451, 0.9102], ["Si", 0.2818, 0.1109, 0.9318], ["O", 0.208, 0.8417, 0.6311], ["O", 0.6166, 0.4411, 0.8369], ["Nb", 0.7833, 0.0227, 0.6712], ["O", 0.8683, 0.6789, 0.8508], ["O", 0.0992, 0.249, 0.8446], ["Nb", 0.3143, 0.028, 0.8194], ["O", 0.0904, 0.8081, 0.7703], ["N", 0.6574, 0.7092, 0.8377], ["O", 0.9652, 0.9719, 0.6377], ["N", 0.0597, 0.8163, 0.6755], ["O", 0.185, 0.346, 0.9645], ["N", 0.8222, 0.8589, 0.6874], ["Si", 0.9354, 0.1352, 0.8555], ["O", 0.1569, 0.5055, 0.8246], ["O", 0.4017, 0.0913, 0.9135], ["O", 0.8232, 0.1509, 0.6375]]}, "structure_after_r2scan": {"lattice_angstrom": [[9.228, 5.328, 0.0], [-9.228, 5.328, 0.0], [0.0, 0.0, 45.689]], "sites_fractional": [["Si", 0.0043, 0.5119, 0.6024], ["Si", 0.1732, 0.8342, 0.5967], ["Si", 0.992, 0.9931, 0.6009], ["Si", 0.1618, 0.3294, 0.5989], ["Si", 0.3315, 0.6629, 0.5966], ["Si", 0.3315, 0.1644, 0.5979], ["Si", 0.4889, 0.4914, 0.6002], ["Si", 0.6558, 0.8283, 0.6012], ["Si", 0.4967, 0.0025, 0.5995], ["Si", 0.6641, 0.3377, 0.6008], ["Si", 0.8295, 0.6678, 0.6011], ["Si", 0.8292, 0.1631, 0.6016], ["C", 0.1656, 0.6646, 0.5842], ["C", 0.3341, 0.0021, 0.5841], ["C", 0.1597, 0.1607, 0.5861], ["C", 0.3279, 0.4942, 0.5844], ["C", 0.4971, 0.8353, 0.5855], ["C", 0.4986, 0.3323, 0.5853], ["C", 0.6602, 0.6629, 0.5877], ["C", 0.8278, 0.996, 0.5871], ["C", 0.6662, 0.1697, 0.5875], ["C", 0.8334, 0.5028, 0.5878], ["C", 0.9993, 0.8316, 0.5868], ["C", 0.9958, 0.3358, 0.5887], ["Si", 0.1659, 0.6653, 0.5439], ["Si", 0.334, 0.0006, 0.5438], ["Si", 0.1648, 0.1648, 0.5448], ["Si", 0.3323, 0.4983, 0.5441], ["Si", 0.5, 0.8343, 0.5446], ["Si", 0.5001, 0.3334, 0.5446], ["Si", 0.6652, 0.6656, 0.5455], ["Si", 0.8321, 0.999, 0.5454], ["Si", 0.6667, 0.1674, 0.5454], ["Si", 0.8337, 0.5006, 0.5456], ["Si", 0.9996, 0.8331, 0.545], ["Si", 0.999, 0.3344, 0.5458], ["C", 0.1667, 0.5, 0.531], ["C", 0.3333, 0.8333, 0.531], ["C", 0.1667, 1.0, 0.531], ["C", 0.3333, 0.3333, 0.531], ["C", 0.5, 0.6667, 0.531], ["C", 0.5, 0.1667, 0.531], ["C", 0.6667, 0.5, 0.531], ["C", 0.8333, 0.8333, 0.531], ["C", 0.6667, 1.0, 0.531], ["C", 0.8333, 0.3333, 0.531], ["C", 0.0, 0.6667, 0.531], ["C", 0.0, 0.1667, 0.531], ["Si", 0.1667, 0.5, 0.4896], ["Si", 0.3333, 0.8333, 0.4896], ["Si", 0.1667, 1.0, 0.4896], ["Si", 0.3333, 0.3333, 0.4896], ["Si", 0.5, 0.6667, 0.4896], ["Si", 0.5, 0.1667, 0.4896], ["Si", 0.6667, 0.5, 0.4896], ["Si", 0.8333, 0.8333, 0.4896], ["Si", 0.6667, 1.0, 0.4896], ["Si", 0.8333, 0.3333, 0.4896], ["Si", 0.0, 0.6667, 0.4896], ["Si", 0.0, 0.1667, 0.4896], ["C", 0.1667, 0.6667, 0.4758], ["C", 0.3333, 0.0, 0.4758], ["C", 0.1667, 0.1667, 0.4758], ["C", 0.3333, 0.5, 0.4758], ["C", 0.5, 0.8333, 0.4758], ["C", 0.5, 0.3333, 0.4758], ["C", 0.6667, 0.6667, 0.4758], ["C", 0.8333, 0.0, 0.4758], ["C", 0.6667, 0.1667, 0.4758], ["C", 0.8333, 0.5, 0.4758], ["C", 0.0, 0.8333, 0.4758], ["C", 0.0, 0.3333, 0.4758], ["Si", 0.1667, 0.6667, 0.4345], ["Si", 0.3333, 0.0, 0.4345], ["Si", 0.1667, 0.1667, 0.4345], ["Si", 0.3333, 0.5, 0.4345], ["Si", 0.5, 0.8333, 0.4345], ["Si", 0.5, 0.3333, 0.4345], ["Si", 0.6667, 0.6667, 0.4345], ["Si", 0.8333, 0.0, 0.4345], ["Si", 0.6667, 0.1667, 0.4345], ["Si", 0.8333, 0.5, 0.4345], ["Si", 0.0, 0.8333, 0.4345], ["Si", 0.0, 0.3333, 0.4345], ["C", 1.0, 0.5, 0.4208], ["C", 0.1667, 0.8333, 0.4208], ["C", 0.0, 0.0, 0.4208], ["C", 0.1667, 0.3333, 0.4208], ["C", 0.3333, 0.6667, 0.4208], ["C", 0.3333, 0.1667, 0.4208], ["C", 0.5, 0.5, 0.4208], ["C", 0.6667, 0.8333, 0.4208], ["C", 0.5, 1.0, 0.4208], ["C", 0.6667, 0.3333, 0.4208], ["C", 0.8333, 0.6667, 0.4208], ["C", 0.8333, 0.1667, 0.4208], ["Si", 1.0, 0.5, 0.3794], ["Si", 0.1667, 0.8333, 0.3794], ["Si", 0.0, 0.0, 0.3794], ["Si", 0.1667, 0.3333, 0.3794], ["Si", 0.3333, 0.6667, 0.3794], ["Si", 0.3333, 0.1667, 0.3794], ["Si", 0.5, 0.5, 0.3794], ["Si", 0.6667, 0.8333, 0.3794], ["Si", 0.5, 1.0, 0.3794], ["Si", 0.6667, 0.3333, 0.3794], ["Si", 0.8333, 0.6667, 0.3794], ["Si", 0.8333, 0.1667, 0.3794], ["C", 0.1667, 0.6667, 0.3656], ["C", 0.3333, 0.0, 0.3656], ["C", 0.1667, 0.1667, 0.3656], ["C", 0.3333, 0.5, 0.3656], ["C", 0.5, 0.8333, 0.3656], ["C", 0.5, 0.3333, 0.3656], ["C", 0.6667, 0.6667, 0.3656], ["C", 0.8333, 0.0, 0.3656], ["C", 0.6667, 0.1667, 0.3656], ["C", 0.8333, 0.5, 0.3656], ["C", 0.0, 0.8333, 0.3656], ["C", 0.0, 0.3333, 0.3656], ["H", 0.1667, 0.6667, 0.3421], ["H", 0.3333, 0.0, 0.3421], ["H", 0.1667, 0.1667, 0.3421], ["H", 0.3333, 0.5, 0.3421], ["H", 0.5, 0.8333, 0.3421], ["H", 0.5, 0.3333, 0.3421], ["H", 0.6667, 0.6667, 0.3421], ["H", 0.8333, 0.0, 0.3421], ["H", 0.6667, 0.1667, 0.3421], ["H", 0.8333, 0.5, 0.3421], ["H", 0.0, 0.8333, 0.3421], ["H", 0.0, 0.3333, 0.3421], ["Si", 0.0044, 0.5028, 0.0006], ["Si", 0.1717, 0.8339, 0.0026], ["Si", 0.0002, 0.0026, 0.0012], ["Si", 0.1698, 0.335, 0.0002], ["Si", 0.3344, 0.6693, 0.0016], ["Si", 0.3324, 0.1617, 0.0007], ["Si", 0.4975, 0.4962, 0.9987], ["Si", 0.662, 0.8291, 0.9979], ["Si", 0.5067, 0.0057, 0.0001], ["Si", 0.6694, 0.3343, 0.9999], ["Si", 0.845, 0.6794, 0.9971], ["Si", 0.8339, 0.1678, 0.0006], ["C", 0.1684, 0.6663, 0.0159], ["C", 0.3381, 0.0004, 0.0144], ["C", 0.1684, 0.1684, 0.0139], ["C", 0.336, 0.5024, 0.0137], ["C", 0.5017, 0.8358, 0.0133], ["C", 0.5005, 0.3324, 0.0127], ["C", 0.6689, 0.6652, 0.0111], ["C", 0.8299, 0.9981, 0.013], ["C", 0.67, 0.1702, 0.0151], ["C", 0.8363, 0.5056, 0.0116], ["C", 0.0054, 0.8381, 0.0144], ["C", 0.0023, 0.334, 0.0132], ["Si", 0.1669, 0.6663, 0.0561], ["Si", 0.3345, 0.0, 0.0555], ["Si", 0.1669, 0.1669, 0.0552], ["Si", 0.3339, 0.5004, 0.0551], ["Si", 0.5006, 0.8341, 0.055], ["Si", 0.5001, 0.3332, 0.0547], ["Si", 0.6672, 0.6661, 0.054], ["Si", 0.8316, 0.999, 0.0548], ["Si", 0.6669, 0.167, 0.0556], ["Si", 0.8337, 0.5014, 0.0543], ["Si", 0.0005, 0.8337, 0.0553], ["Si", 0.0004, 0.3333, 0.055], ["C", 0.1667, 0.5, 0.0688], ["C", 0.3333, 0.8333, 0.0688], ["C", 0.1667, 1.0, 0.0688], ["C", 0.3333, 0.3333, 0.0688], ["C", 0.5, 0.6667, 0.0688], ["C", 0.5, 0.1667, 0.0688], ["C", 0.6667, 0.5, 0.0688], ["C", 0.8333, 0.8333, 0.0688], ["C", 0.6667, 1.0, 0.0688], ["C", 0.8333, 0.3333, 0.0688], ["C", 0.0, 0.6667, 0.0688], ["C", 0.0, 0.1667, 0.0688], ["Si", 0.1667, 0.5, 0.1102], ["Si", 0.3333, 0.8333, 0.1102], ["Si", 0.1667, 1.0, 0.1102], ["Si", 0.3333, 0.3333, 0.1102], ["Si", 0.5, 0.6667, 0.1102], ["Si", 0.5, 0.1667, 0.1102], ["Si", 0.6667, 0.5, 0.1102], ["Si", 0.8333, 0.8333, 0.1102], ["Si", 0.6667, 1.0, 0.1102], ["Si", 0.8333, 0.3333, 0.1102], ["Si", 0.0, 0.6667, 0.1102], ["Si", 0.0, 0.1667, 0.1102], ["C", 0.1667, 0.6667, 0.124], ["C", 0.3333, 0.0, 0.124], ["C", 0.1667, 0.1667, 0.124], ["C", 0.3333, 0.5, 0.124], ["C", 0.5, 0.8333, 0.124], ["C", 0.5, 0.3333, 0.124], ["C", 0.6667, 0.6667, 0.124], ["C", 0.8333, 0.0, 0.124], ["C", 0.6667, 0.1667, 0.124], ["C", 0.8333, 0.5, 0.124], ["C", 0.0, 0.8333, 0.124], ["C", 0.0, 0.3333, 0.124], ["Si", 0.1667, 0.6667, 0.1653], ["Si", 0.3333, 0.0, 0.1653], ["Si", 0.1667, 0.1667, 0.1653], ["Si", 0.3333, 0.5, 0.1653], ["Si", 0.5, 0.8333, 0.1653], ["Si", 0.5, 0.3333, 0.1653], ["Si", 0.6667, 0.6667, 0.1653], ["Si", 0.8333, 0.0, 0.1653], ["Si", 0.6667, 0.1667, 0.1653], ["Si", 0.8333, 0.5, 0.1653], ["Si", 0.0, 0.8333, 0.1653], ["Si", 0.0, 0.3333, 0.1653], ["C", 1.0, 0.5, 0.179], ["C", 0.1667, 0.8333, 0.179], ["C", 0.0, 0.0, 0.179], ["C", 0.1667, 0.3333, 0.179], ["C", 0.3333, 0.6667, 0.179], ["C", 0.3333, 0.1667, 0.179], ["C", 0.5, 0.5, 0.179], ["C", 0.6667, 0.8333, 0.179], ["C", 0.5, 1.0, 0.179], ["C", 0.6667, 0.3333, 0.179], ["C", 0.8333, 0.6667, 0.179], ["C", 0.8333, 0.1667, 0.179], ["Si", 1.0, 0.5, 0.2204], ["Si", 0.1667, 0.8333, 0.2204], ["Si", 0.0, 0.0, 0.2204], ["Si", 0.1667, 0.3333, 0.2204], ["Si", 0.3333, 0.6667, 0.2204], ["Si", 0.3333, 0.1667, 0.2204], ["Si", 0.5, 0.5, 0.2204], ["Si", 0.6667, 0.8333, 0.2204], ["Si", 0.5, 1.0, 0.2204], ["Si", 0.6667, 0.3333, 0.2204], ["Si", 0.8333, 0.6667, 0.2204], ["Si", 0.8333, 0.1667, 0.2204], ["C", 0.1667, 0.6667, 0.2342], ["C", 0.3333, 0.0, 0.2342], ["C", 0.1667, 0.1667, 0.2342], ["C", 0.3333, 0.5, 0.2342], ["C", 0.5, 0.8333, 0.2342], ["C", 0.5, 0.3333, 0.2342], ["C", 0.6667, 0.6667, 0.2342], ["C", 0.8333, 0.0, 0.2342], ["C", 0.6667, 0.1667, 0.2342], ["C", 0.8333, 0.5, 0.2342], ["C", 0.0, 0.8333, 0.2342], ["C", 0.0, 0.3333, 0.2342], ["H", 0.1667, 0.6667, 0.2577], ["H", 0.3333, 0.0, 0.2577], ["H", 0.1667, 0.1667, 0.2577], ["H", 0.3333, 0.5, 0.2577], ["H", 0.5, 0.8333, 0.2577], ["H", 0.5, 0.3333, 0.2577], ["H", 0.6667, 0.6667, 0.2577], ["H", 0.8333, 0.0, 0.2577], ["H", 0.6667, 0.1667, 0.2577], ["H", 0.8333, 0.5, 0.2577], ["H", 0.0, 0.8333, 0.2577], ["H", 0.0, 0.3333, 0.2577], ["O", 0.4671, 0.6661, 0.7968], ["Si", 0.1931, 0.3517, 0.8221], ["Si", 0.638, 0.3515, 0.6712], ["O", 0.181, 0.8167, 0.967], ["Si", 0.7764, 0.533, 0.7223], ["O", 0.3479, 0.1768, 0.8406], ["O", 0.6719, 0.3154, 0.964], ["O", 0.9024, 0.6995, 0.7266], ["O", 0.9392, 0.9158, 0.7548], ["O", 0.8222, 0.1006, 0.8291], ["O", 0.6968, 0.1853, 0.9156], ["O", 0.3728, 0.5392, 0.7465], ["O", 0.1059, 0.6206, 0.8648], ["O", 0.9068, 0.95, 0.8613], ["O", 0.3332, 0.165, 0.6333], ["Si", 0.4873, 0.6382, 0.8302], ["O", 0.8338, 0.6842, 0.6372], ["N", 0.2211, 0.0551, 0.7836], ["Si", 0.9637, 0.8776, 0.9417], ["O", 0.3346, 0.2739, 0.7407], ["O", 0.6101, 0.7992, 0.7481], ["N", 0.4979, 0.0652, 0.8106], ["O", 0.5936, 0.0429, 0.8635], ["Si", 0.6788, 0.1758, 0.951], ["Si", 0.8538, 0.4683, 0.7799], ["O", 0.6201, 0.1983, 0.6804], ["N", 0.5734, 0.9317, 0.6818], ["O", 0.869, 0.1322, 0.6987], ["Si", 0.9185, 0.8206, 0.6597], ["Nb", 0.2966, 0.2926, 0.6581], ["O", 0.2205, 0.7464, 0.8135], ["O", 0.9318, 0.4374, 0.9043], ["Nb", 0.4278, 0.4505, 0.717], ["O", 0.4939, 0.6361, 0.6916], ["O", 0.0327, 0.5275, 0.9651], ["Si", 0.3173, 0.3926, 0.9418], ["O", 0.9904, 0.0014, 0.9659], ["Si", 0.1684, 0.6942, 0.7784], ["O", 0.6254, 0.6664, 0.8988], ["Si", 0.2985, 0.2347, 0.7743], ["O", 0.3208, 0.6743, 0.9649], ["Nb", 0.6967, 0.1759, 0.8278], ["O", 0.2576, 0.7107, 0.6771], ["O", 0.8194, 0.1745, 0.9648], ["O", 0.1265, 0.9589, 0.9265], ["Si", 0.0253, 0.6087, 0.8957], ["O", 0.2717, 0.3908, 0.6908], ["Si", 0.5043, 0.0368, 0.6704], ["O", 0.7853, 0.318, 0.7989], ["Si", 0.1924, 0.9721, 0.6911], ["O", 0.3427, 0.5238, 0.9205], ["O", 0.4934, 0.3544, 0.6834], ["Si", 0.2188, 0.639, 0.84], ["O", 0.1602, 0.3081, 0.6346], ["O", 0.4538, 0.3258, 0.7919], ["O", 0.469, 0.4767, 0.9624], ["O", 0.6332, 0.8189, 0.637], ["Nb", 0.5193, 0.7063, 0.9274], ["O", 0.2913, 0.2578, 0.9213], ["O", 0.3743, 0.4383, 0.8339], ["O", 0.3517, 0.9972, 0.6844], ["Si", 0.7374, 0.5853, 0.8283], ["Si", 0.8273, 0.2777, 0.8915], ["O", 0.8582, 0.8718, 0.9163], ["Nb", 0.4491, 0.7352, 0.6659], ["O", 0.8026, 0.5719, 0.7969], ["O", 0.6633, 0.3623, 0.6363], ["O", 0.3017, 0.9091, 0.8591], ["O", 0.4945, 0.0127, 0.6351], ["Si", 0.4535, 0.334, 0.8269], ["O", 0.7748, 0.4725, 0.6897], ["Si", 0.1, 0.9322, 0.7575], ["O", 0.3394, 0.6472, 0.6314], ["Si", 0.1334, 0.7144, 0.6565], ["O", 0.936, 0.6928, 0.9012], ["N", 0.6388, 0.5673, 0.7282], ["O", 0.7704, 0.3056, 0.8604], ["O", 0.1644, 0.6815, 0.9181], ["O", 0.634, 0.8049, 0.9624], ["Nb", 0.443, 0.9671, 0.8885], ["O", 0.5345, 0.0312, 0.9641], ["O", 0.9073, 0.185, 0.8843], ["O", 0.0283, 0.5611, 0.6381], ["Nb", 0.8121, 0.7606, 0.8796], ["O", 0.3855, 0.684, 0.8493], ["Nb", 0.7767, 0.7879, 0.7282], ["O", 0.8813, 0.7236, 0.9618], ["O", 0.1831, 0.1116, 0.6803], ["O", 0.3255, 0.1409, 0.9655], ["O", 0.7913, 0.4319, 0.7473], ["O", 0.319, 0.7354, 0.7623], ["Si", 0.451, 0.6947, 0.762], ["O", 0.1995, 0.2986, 0.7898], ["O", 0.4525, 0.4594, 0.6351], ["O", 0.178, 0.9648, 0.7264], ["Si", 0.1732, 0.6731, 0.9527], ["O", 0.0292, 0.5322, 0.7791], ["N", 0.4771, 0.8328, 0.9098], ["Si", 0.2802, 0.1053, 0.9314], ["O", 0.2113, 0.8345, 0.6308], ["O", 0.6168, 0.415, 0.8379], ["Nb", 0.7859, 0.0152, 0.6704], ["O", 0.8693, 0.6578, 0.8512], ["O", 0.0967, 0.2201, 0.8438], ["Nb", 0.3126, 0.0015, 0.8191], ["O", 0.0982, 0.7899, 0.7706], ["N", 0.6553, 0.6812, 0.8389], ["O", 0.9619, 0.9658, 0.6378], ["N", 0.0612, 0.8105, 0.6745], ["O", 0.1825, 0.34, 0.9644], ["N", 0.8222, 0.8488, 0.6874], ["Si", 0.9332, 0.1104, 0.8555], ["O", 0.156, 0.479, 0.8251], ["O", 0.3994, 0.0862, 0.913], ["O", 0.8215, 0.1441, 0.6372]]}, "definitions": "The barrier for holes is the channel's valence edge less the insulator's, and that for electrons is the insulator's conduction edge less the channel's. By our own rule, the glass's valence edge passes over one filled level for every 20 anions, which in oxides usually puts it 0.2 to 0.7 eV under the highest, and with nitrogen can put it further. Its conduction edge passes over up to as many empty levels that are spread over fewer than ten atoms.", "run_times": ["r²SCAN and HSE06 on the channel's crystal (8 atoms): 8 s on 16 vCPUs (Intel Xeon).", "melt, quench and vibrations of the glass with PET-MAD, 6 runs (110 atoms): 2,064 to 2,409 s each on 4 vCPUs (AMD EPYC).", "r²SCAN relaxation of the glass in the DFT code, 6 runs (110 atoms): 165 to 883 s each on 16 vCPUs (AMD EPYC, Intel Xeon).", "levels of the glass in the DFT code, once with HSE06 and twice with dielectric-dependent PBE0, 6 runs (110 atoms): 174 to 503 s each on 16 vCPUs (AMD EPYC, Intel Xeon).", "melt and quench of the insulator on the channel with PET-MAD, 10 runs (283 atoms): 642 to 3,056 s each on 16 vCPUs (AMD EPYC, Intel Xeon).", "r²SCAN relaxation of the stack in the DFT code, 10 runs (379 atoms): 185 to 253 s each on 16 vCPUs (AMD EPYC)."]}